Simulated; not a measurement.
{"formula": "Lu(OH)2Br", "space_group": "P2_1/m", "property": "effective masses", "method": {"name": "r²SCAN+rVV10 without spin–orbit coupling or phonons, as the bare bands' conductivity masses, averaged over each edge's carriers at 300 K", "program": "The DFT code and BoltzTraP2 26.3.1", "known_error": "In our tests against HSE06 with spin–orbit coupling, r²SCAN's mean masses were 8% off for the electrons of 12 semiconductors and 13% off for the holes of nine, which were mostly too light."}, "notes": ["The layers lie in the ab plane.", "A carrier's mass is the harmonic mean over directions.", "The distance to the next band is the least at one k-point, among the states within 0.1 eV of the edge.", "r²SCAN puts lutetium's filled 4f level too high, so it may form the valence top here or mix into it, where a real crystal's doesn't.", "The remaining notes are on the crystal's structure and ground state.", "The gap in r²SCAN+rVV10 is typically 20 to 30% too narrow, by our tests."], "values": {"electron_mass_mₑ": 1.1, "electron_masses_by_direction_mₑ": {"at 6° from [101]": 0.84, "along b": 0.92, "at 13° from [10−1]": 2.5}, "electron_mass_within_layers_mₑ": 1.2, "electron_density_of_states_mass_mₑ": 1.2, "effective_density_of_conduction_states_at_300_K_per_cm3": 3.2e+19, "conduction_bottom_at": "Γ", "distance_to_the_next_conduction_band_eV": 0.36, "hole_mass_mₑ": 2.1, "hole_masses_by_direction_mₑ": {"along a": 1.3, "along b": 2.0, "normal to the ab plane": 7.4}, "hole_mass_within_layers_mₑ": 1.6, "hole_density_of_states_mass_mₑ": 3.8, "effective_density_of_valence_states_at_300_K_per_cm3": 1.9e+20, "valence_top_at": "Γ", "distance_to_the_next_valence_band_eV": 0.0}, "structure": {"cell": {"a": 6.172, "b": 3.565, "c": 6.832, "beta": 105.12}, "sites": [["Lu", "2e", 0.2203, 0.25, 0.4002], ["O", "2e", 0.0431, 0.25, 0.6529], ["O", "2e", 0.6068, 0.25, 0.4154], ["H", "2e", 0.1308, 0.25, 0.7932], ["H", "2e", 0.6244, 0.25, 0.2785], ["Br", "2e", 0.7228, 0.25, 0.9227]], "relaxed_in": "r²SCAN+rVV10", "starting_structure": "a calculated one, made by putting other elements into a structure from the Materials Project or the Crystallography Open Database and relaxing it with the learned potential PET-OMat"}, "ground_state": {"method": "r²SCAN+rVV10", "program": "dft", "energy_above_hull_meV_per_atom": 0, "magnetic_order": "none"}, "run_times": {"this_property": ["r²SCAN+rVV10 single point with band energies, 5 runs (12 atoms, 72 k-points): from 6 s (bands at 254 k-points) to 10 s (bands at 279 k-points) on 16 vCPUs, summing to 41 s.", "r²SCAN+rVV10 single point with band energies (12 atoms, 72 k-points, bands at 1 k-point): 4 s on 4 vCPUs (Intel Xeon).", "BoltzTraP2, band interpolation and Boltzmann transport (12 atoms, 5 bands, 618 irreducible k-points): 10 s on 4 vCPUs (Intel Xeon).", "Together these used 12 vCPU-minutes."]}}